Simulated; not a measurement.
{"material": "amorphous Be₂Y₂O₅ on monolayer WSe₂", "family": "amorphous insulators on monolayer channels", "design": {"channel": "WSe2", "host": "Be", "guest": "Y", "share": 0.5, "nitrogen": 0}, "what": "one periodic stack of amorphous Be₂Y₂O₅ and monolayer WSe₂, with two interfaces", "formula": "Be30W12Y30H8O79Se24", "method": "A stack is periodic, with one perfect trigonal prismatic sheet of 12 formula units between the two faces of a film of the insulator. The film was melted and quenched alone by the learned potential PET-MAD, with every mass set to 25 u, and four hydrogens on each face, which extra anions balance (two H₂O in an oxide). Restraints kept it within 21 Å, the anions apart, and each hydrogen on an anion near its face. That potential, with D3's dispersion, laid the sheet on the film and set the stack's height. Then r²SCAN+rVV10 relaxed its atoms for up to about eight steps at Γ, and r²SCAN at one other k-point lined up the sheet and the film's middle by the potentials at their atoms. The insulator's edges are medians over 6 cells of the glass alone, which PET-MAD quenched and r²SCAN relaxed. They are from PBE0 with 1/ε∞ of exact exchange, in one snapshot of PET-MAD's zero-point and 300 K vibrations. The sheet is cut from the 2H crystal, as r²SCAN+rVV10 relaxes that. Its edges are the free sheet's in HSE06, each moved as spin–orbit coupling moves r²SCAN's. The code is our DFT code, but for the crystal, the spin–orbit shifts and the glass's ε∞, which are VASP's.", "check_against_measurements": {"summary": "This method failed its check, against 20 barriers for holes by photoemission on MoS₂ and WS₂ of one or more layers. A change of insulator was 1.31 eV off (root mean square), where 0.5 was allowed and predicting no change gives 1.28. The values were 1.0 eV off, and the worst, one each of TiO₂ and ZnO, 2.5 eV. Three changes of channel on silica were 0.95 eV off, against 0.57. Six conduction edges by internal photoemission were from 0.4 eV too low to 1.4 eV too high. These figures are from before hydrogen was tethered to the anions in the melt. The channel's gap, which the barrier for electrons subtracts, is unchecked, as are the density, the permittivity and the bonds.", "properties": {}}, "caveats": ["The barriers rest on the dipoles of the film's faces, which the potential and the assumed amount of hydrogen set, and the standard errors leave that out. The potential feels no long-range field, and nothing keeps a film unpolarised. So a stack's barriers are for the film's middle, between faces whose own can differ by 2 eV. An insulator that is grown on a sheet may meet it quite differently, and its screening of the sheet's gap isn't included.", "A stack has a gap if r²SCAN gives it over 0.3 eV at its one k-point. The others are averaged in, and the mean is unsound if they are the majority.", "By our own rule, a cell is partly crystallised if its cations' strongest Bragg peak is over half a perfect crystal's. Glassy ones have 0.15 to 0.4 of it, and some lie between.", "The hybrid's gaps of these glasses can miss those of real films by about 2 eV either way. Silica's is 9.9 eV against a measured 8.9 (Afanas'ev and Stesmans, 2000).", "The quick quench leaves defects in some films, such as molecules of water, or silicon with under four anions."], "this_stack": {"electron_barrier_ev": 2.455, "hole_barrier_ev": 2.361, "r2scan_gap_at_one_k_point_ev": 2.255}, "mean_of_all_stacks": {"electron_barrier_ev": 2.853, "hole_barrier_ev": 1.963, "percent_with_a_gap": 100.0}, "partly_crystallised": false, "strongest_bragg_peak_of_the_cations": 0.129, "closest_pair_across_without_hydrogen": {"atoms": "Se–O", "angstrom": 2.93}, "hydrogens_on_no_anion": 0, "oxygens_with_two_or_more_hydrogens": 0, "quench_ps": 14.1, "structure_from_learned_potential": {"lattice_angstrom": [[11.424, 0.0, 0.0], [-5.712, 9.894, 0.0], [0.0, 0.0, 24.897]], "sites_fractional": [["W", 0.1863, 0.6786, 0.0621], ["Se", 0.8552, 0.346, 0.9942], ["Se", 0.8522, 0.3452, 0.1285], ["W", 0.3528, 0.0122, 0.061], ["Se", 0.0204, 0.6794, 0.9949], ["Se", 0.0192, 0.6789, 0.1284], ["W", 0.1865, 0.1789, 0.0614], ["Se", 0.8536, 0.8459, 0.9942], ["Se", 0.8526, 0.8452, 0.1284], ["W", 0.3537, 0.5119, 0.062], ["Se", 0.02, 0.1793, 0.9948], ["Se", 0.0195, 0.1777, 0.1286], ["W", 0.5203, 0.8453, 0.0616], ["Se", 0.1864, 0.5105, 0.9962], ["Se", 0.1867, 0.5123, 0.1291], ["W", 0.5195, 0.346, 0.0601], ["Se", 0.1861, 0.0122, 0.9944], ["Se", 0.1863, 0.0117, 0.128], ["W", 0.6865, 0.68, 0.0609], ["Se", 0.3523, 0.346, 0.994], ["Se", 0.3542, 0.345, 0.1281], ["W", 0.8534, 0.0118, 0.0613], ["Se", 0.5188, 0.6783, 0.9946], ["Se", 0.5205, 0.6793, 0.1286], ["W", 0.6885, 0.1789, 0.0606], ["Se", 0.353, 0.8448, 0.9951], ["Se", 0.3538, 0.8466, 0.1283], ["W", 0.8543, 0.5122, 0.061], ["Se", 0.5203, 0.1784, 0.994], ["Se", 0.5223, 0.1803, 0.1262], ["W", 0.0191, 0.8456, 0.0615], ["Se", 0.6875, 0.5129, 0.994], ["Se", 0.687, 0.5129, 0.1263], ["W", 0.0193, 0.3447, 0.0623], ["Se", 0.6868, 0.0111, 0.9943], ["Se", 0.687, 0.0123, 0.1279], ["O", 0.5186, 0.1378, 0.5364], ["O", 0.0195, 0.4535, 0.3636], ["O", 0.234, 0.0252, 0.3245], ["O", 0.4731, 0.137, 0.7232], ["O", 0.7125, 0.7447, 0.258], ["O", 0.8718, 0.7314, 0.6144], ["O", 0.4346, 0.971, 0.3518], ["O", 0.202, 0.9694, 0.8384], ["Y", 0.1434, 0.7478, 0.824], ["O", 0.2258, 0.9799, 0.6176], ["O", 0.2448, 0.2475, 0.2893], ["Be", 0.1713, 0.013, 0.6741], ["O", 0.9111, 0.5702, 0.3086], ["Y", 0.6152, 0.2755, 0.2688], ["Be", 0.8457, 0.8789, 0.2706], ["O", 0.2688, 0.1792, 0.6757], ["Y", 0.035, 0.9138, 0.5693], ["O", 0.0802, 0.3583, 0.5838], ["Be", 0.8337, 0.0401, 0.5624], ["Y", 0.0413, 0.202, 0.6509], ["O", 0.6182, 0.9638, 0.7023], ["Be", 0.5841, 0.5526, 0.4617], ["Be", 0.637, 0.4281, 0.5335], ["Be", 0.5664, 0.8928, 0.6452], ["O", 0.2472, 0.4394, 0.3693], ["O", 0.9725, 0.8244, 0.4815], ["Be", 0.396, 0.1605, 0.5374], ["O", 0.0084, 0.214, 0.3798], ["O", 0.4327, 0.5689, 0.5386], ["O", 0.1127, 0.5495, 0.7749], ["O", 0.4629, 0.2426, 0.3311], ["O", 0.8309, 0.073, 0.6218], ["Be", 0.7815, 0.6655, 0.7845], ["Be", 0.986, 0.9092, 0.4269], ["Be", 0.0482, 0.7514, 0.4602], ["Y", 0.2779, 0.3647, 0.5647], ["Be", 0.2577, 0.0676, 0.4519], ["O", 0.1236, 0.052, 0.4264], ["Be", 0.0934, 0.5831, 0.4144], ["O", 0.1682, 0.7672, 0.4965], ["O", 0.1285, 0.1386, 0.5813], ["Be", 0.4163, 0.6936, 0.548], ["O", 0.2733, 0.6702, 0.5579], ["Be", 0.2788, 0.7855, 0.4511], ["Be", 0.5746, 0.7444, 0.2669], ["O", 0.2317, 0.2837, 0.7615], ["O", 0.4183, 0.9038, 0.463], ["Y", 0.0479, 0.0644, 0.3327], ["O", 0.5459, 0.827, 0.5375], ["Y", 0.3814, 0.9137, 0.7061], ["O", 0.3897, 0.1042, 0.42], ["O", 0.0832, 0.51, 0.4735], ["O", 0.9838, 0.3588, 0.6873], ["O", 0.7902, 0.7645, 0.7402], ["O", 0.5579, 0.4146, 0.4831], ["Y", 0.7589, 0.184, 0.7009], ["O", 0.3193, 0.8009, 0.7801], ["O", 0.4995, 0.5541, 0.4148], ["Be", 0.1331, 0.6261, 0.5252], ["Be", 0.4673, 0.0084, 0.4145], ["O", 0.3942, 0.1637, 0.2352], ["Y", 0.4277, 0.436, 0.3394], ["Y", 0.6598, 0.7016, 0.5693], ["Be", 0.2546, 0.1348, 0.6086], ["Y", 0.1306, 0.5384, 0.6395], ["O", 0.8386, 0.9086, 0.5445], ["Be", 0.374, 0.0747, 0.3556], ["Be", 0.6146, 0.4741, 0.7408], ["Be", 0.3025, 0.3242, 0.7029], ["Be", 0.6728, 0.6026, 0.2785], ["O", 0.0088, 0.5571, 0.5688], ["O", 0.7109, 0.4511, 0.7032], ["O", 0.54, 0.8549, 0.2713], ["O", 0.2654, 0.0479, 0.5126], ["O", 0.8345, 0.2881, 0.7786], ["Be", 0.6477, 0.236, 0.5661], ["O", 0.9267, 0.6736, 0.7883], ["Be", 0.2758, 0.6522, 0.7589], ["O", 0.4581, 0.9189, 0.6243], ["O", 0.7362, 0.3647, 0.5291], ["Y", 0.6085, 0.2789, 0.4376], ["O", 0.634, 0.4935, 0.5864], ["Y", 0.6457, 0.9491, 0.4667], ["O", 0.6399, 0.5413, 0.7954], ["O", 0.264, 0.6769, 0.4119], ["Be", 0.3245, 0.1593, 0.2901], ["Be", 0.0399, 0.5584, 0.3168], ["Y", 0.0451, 0.3197, 0.7775], ["O", 0.6901, 0.2643, 0.6254], ["O", 0.1735, 0.6794, 0.3004], ["O", 0.3018, 0.6796, 0.6894], ["O", 0.4241, 0.2709, 0.8352], ["O", 0.0133, 0.9748, 0.6666], ["O", 0.4693, 0.4187, 0.7154], ["Y", 0.443, 0.6054, 0.6919], ["O", 0.1896, 0.3968, 0.8514], ["O", 0.4777, 0.6185, 0.3], ["O", 0.6023, 0.773, 0.6429], ["Y", 0.6682, 0.0359, 0.3258], ["O", 0.5955, 0.4651, 0.2482], ["O", 0.7793, 0.4315, 0.3945], ["Y", 0.7946, 0.9236, 0.6941], ["Y", 0.9038, 0.4877, 0.7502], ["O", 0.6894, 0.5741, 0.3381], ["O", 0.382, 0.5989, 0.7718], ["O", 0.202, 0.3306, 0.4844], ["O", 0.9945, 0.6097, 0.6767], ["Y", 0.3, 0.1231, 0.772], ["Y", 0.9387, 0.3615, 0.5273], ["Y", 0.9716, 0.7789, 0.7023], ["O", 0.0486, 0.6932, 0.4058], ["O", 0.7628, 0.2618, 0.3211], ["Be", 0.093, 0.3652, 0.3671], ["O", 0.6332, 0.1066, 0.4213], ["O", 0.9915, 0.9109, 0.2661], ["Y", 0.3608, 0.912, 0.5504], ["O", 0.3912, 0.249, 0.5832], ["O", 0.6177, 0.0996, 0.2434], ["O", 0.8477, 0.9362, 0.4405], ["Y", 0.39, 0.4455, 0.8155], ["Be", 0.8017, 0.5398, 0.3518], ["O", 0.1561, 0.6358, 0.8885], ["O", 0.9443, 0.8465, 0.3708], ["O", 0.9164, 0.1227, 0.7288], ["O", 0.2703, 0.4112, 0.6594], ["O", 0.8221, 0.9664, 0.3139], ["Be", 0.8327, 0.8327, 0.4868], ["O", 0.843, 0.1334, 0.5133], ["O", 0.7002, 0.692, 0.4803], ["Y", 0.0205, 0.1556, 0.4595], ["Y", 0.3775, 0.7463, 0.3311], ["O", 0.1853, 0.9309, 0.7236], ["Y", 0.5177, 0.2856, 0.6599], ["Y", 0.0702, 0.8009, 0.3175], ["Y", 0.3095, 0.5275, 0.449], ["O", 0.5868, 0.8506, 0.3874], ["Y", 0.829, 0.5226, 0.6162], ["Be", 0.8535, 0.3756, 0.3587], ["Y", 0.7178, 0.7697, 0.3755], ["H", 0.561, 0.0066, 0.2322], ["H", 0.3527, 0.0852, 0.2127], ["H", 0.5758, 0.4734, 0.2112], ["H", 0.2378, 0.2723, 0.253], ["H", 0.2216, 0.0096, 0.8736], ["H", 0.1801, 0.4699, 0.8672], ["H", 0.2069, 0.6649, 0.9212], ["H", 0.5151, 0.2923, 0.8432]]}, "structure_after_r2scan": {"lattice_angstrom": [[11.424, 0.0, 0.0], [-5.712, 9.894, 0.0], [0.0, 0.0, 24.897]], "sites_fractional": [["W", 0.2394, 0.7485, 0.0669], ["Se", 0.9087, 0.4159, 0.9985], ["Se", 0.9067, 0.4147, 0.1333], ["W", 0.4069, 0.0819, 0.0666], ["Se", 0.0741, 0.7495, 0.9993], ["Se", 0.0724, 0.748, 0.1341], ["W", 0.2389, 0.247, 0.0659], ["Se", 0.9066, 0.9145, 0.9988], ["Se", 0.9056, 0.9148, 0.1336], ["W", 0.4069, 0.5818, 0.0667], ["Se", 0.073, 0.248, 0.9989], ["Se", 0.0727, 0.2471, 0.1334], ["W", 0.573, 0.9149, 0.0665], ["Se", 0.2408, 0.582, 0.0003], ["Se", 0.2398, 0.5814, 0.1339], ["W", 0.5744, 0.4156, 0.0655], ["Se", 0.2394, 0.0803, 0.9992], ["Se", 0.2383, 0.0804, 0.133], ["W", 0.7401, 0.7489, 0.0661], ["Se", 0.4062, 0.4149, 0.999], ["Se", 0.4059, 0.4136, 0.1325], ["W", 0.9064, 0.0809, 0.066], ["Se", 0.5725, 0.7481, 0.9993], ["Se", 0.5737, 0.7485, 0.1337], ["W", 0.742, 0.2485, 0.0654], ["Se", 0.4058, 0.9145, 0.9996], ["Se", 0.4069, 0.9155, 0.1341], ["W", 0.908, 0.582, 0.0659], ["Se", 0.5736, 0.2478, 0.9988], ["Se", 0.5779, 0.251, 0.1321], ["W", 0.0719, 0.9141, 0.0666], ["Se", 0.7412, 0.5825, 0.9987], ["Se", 0.7419, 0.5828, 0.1325], ["W", 0.0735, 0.4146, 0.0664], ["Se", 0.7395, 0.0802, 0.9987], ["Se", 0.7408, 0.0817, 0.133], ["O", 0.4902, 0.1046, 0.5434], ["O", 0.0323, 0.4693, 0.3648], ["O", 0.2442, 0.0431, 0.3206], ["O", 0.4411, 0.0979, 0.7202], ["O", 0.7233, 0.7593, 0.2608], ["O", 0.8448, 0.6899, 0.6105], ["O", 0.4405, 0.9889, 0.3504], ["O", 0.1598, 0.9311, 0.8319], ["Y", 0.1081, 0.711, 0.8227], ["O", 0.2069, 0.9548, 0.6118], ["O", 0.2549, 0.2548, 0.2758], ["Be", 0.1462, 0.9747, 0.6683], ["O", 0.9248, 0.5779, 0.315], ["Y", 0.6333, 0.3099, 0.2722], ["Be", 0.856, 0.8913, 0.2771], ["O", 0.2363, 0.1434, 0.6711], ["Y", 0.0147, 0.8715, 0.566], ["O", 0.0505, 0.3196, 0.5835], ["Be", 0.8138, 0.0085, 0.5619], ["Y", 0.0167, 0.1637, 0.6494], ["O", 0.5917, 0.9199, 0.7019], ["Be", 0.569, 0.5285, 0.4596], ["Be", 0.622, 0.3894, 0.5277], ["Be", 0.5382, 0.853, 0.6442], ["O", 0.223, 0.3906, 0.3678], ["O", 0.9572, 0.809, 0.4769], ["Be", 0.3728, 0.1336, 0.5334], ["O", 0.9757, 0.2036, 0.3881], ["O", 0.4141, 0.5408, 0.5317], ["O", 0.0824, 0.5074, 0.779], ["O", 0.4697, 0.2612, 0.3314], ["O", 0.8039, 0.0361, 0.6214], ["Be", 0.7498, 0.6222, 0.7802], ["Be", 0.9578, 0.8746, 0.4195], ["Be", 0.0576, 0.7571, 0.4681], ["Y", 0.2511, 0.3382, 0.5632], ["Be", 0.2426, 0.056, 0.4439], ["O", 0.0998, 0.0232, 0.4128], ["Be", 0.1091, 0.5858, 0.4149], ["O", 0.128, 0.7505, 0.5186], ["O", 0.0978, 0.1045, 0.5754], ["Be", 0.3937, 0.6632, 0.5461], ["O", 0.251, 0.6333, 0.5608], ["Be", 0.273, 0.7838, 0.4306], ["Be", 0.5936, 0.7717, 0.2697], ["O", 0.2033, 0.2483, 0.7565], ["O", 0.3949, 0.8988, 0.4572], ["Y", 0.0639, 0.0994, 0.3304], ["O", 0.5093, 0.8036, 0.5312], ["Y", 0.3566, 0.8739, 0.7078], ["O", 0.383, 0.112, 0.4166], ["O", 0.0854, 0.5162, 0.4719], ["O", 0.9634, 0.3202, 0.689], ["O", 0.7572, 0.7188, 0.7351], ["O", 0.5546, 0.393, 0.4759], ["Y", 0.7342, 0.1425, 0.6985], ["O", 0.2873, 0.7604, 0.7825], ["O", 0.4886, 0.5379, 0.411], ["Be", 0.1144, 0.6072, 0.5297], ["Be", 0.4592, 0.0213, 0.4165], ["O", 0.4216, 0.1697, 0.2357], ["Y", 0.4202, 0.4399, 0.3313], ["Y", 0.6433, 0.6626, 0.5677], ["Be", 0.2261, 0.105, 0.6028], ["Y", 0.1065, 0.4997, 0.6393], ["O", 0.8179, 0.8778, 0.5424], ["Be", 0.3776, 0.0875, 0.3539], ["Be", 0.5854, 0.4316, 0.7378], ["Be", 0.2777, 0.2899, 0.6986], ["Be", 0.671, 0.6109, 0.2765], ["O", 0.9849, 0.5141, 0.5689], ["O", 0.6829, 0.4106, 0.7009], ["O", 0.5676, 0.8883, 0.2717], ["O", 0.2417, 0.0358, 0.5038], ["O", 0.805, 0.2446, 0.7767], ["Be", 0.6306, 0.2014, 0.5652], ["O", 0.8944, 0.6316, 0.7852], ["Be", 0.2458, 0.6112, 0.761], ["O", 0.4281, 0.8785, 0.6259], ["O", 0.7231, 0.3297, 0.5292], ["Y", 0.6211, 0.301, 0.4133], ["O", 0.6122, 0.4544, 0.5807], ["Y", 0.6245, 0.9454, 0.4685], ["O", 0.6082, 0.4995, 0.7927], ["O", 0.2793, 0.6639, 0.4053], ["Be", 0.3361, 0.17, 0.2849], ["Be", 0.0601, 0.5766, 0.3171], ["Y", 0.0153, 0.2752, 0.7767], ["O", 0.6686, 0.2283, 0.6256], ["O", 0.1869, 0.7018, 0.2992], ["O", 0.2734, 0.6398, 0.6926], ["O", 0.3895, 0.2221, 0.8318], ["O", 0.9869, 0.933, 0.662], ["O", 0.441, 0.3785, 0.7124], ["Y", 0.4194, 0.5728, 0.6929], ["O", 0.1636, 0.3416, 0.8513], ["O", 0.4908, 0.6463, 0.3048], ["O", 0.5727, 0.7334, 0.6377], ["Y", 0.6953, 0.0646, 0.3345], ["O", 0.5752, 0.4749, 0.2459], ["O", 0.8144, 0.496, 0.4051], ["Y", 0.7689, 0.8834, 0.6908], ["Y", 0.8762, 0.4451, 0.7485], ["O", 0.6814, 0.5635, 0.3333], ["O", 0.3547, 0.5602, 0.7735], ["O", 0.1621, 0.3115, 0.4842], ["O", 0.968, 0.568, 0.6755], ["Y", 0.2656, 0.0838, 0.7661], ["Y", 0.9321, 0.3399, 0.5193], ["Y", 0.9432, 0.7367, 0.6987], ["O", 0.1221, 0.7455, 0.4143], ["O", 0.7502, 0.2985, 0.3395], ["Be", 0.0723, 0.3525, 0.3729], ["O", 0.6242, 0.1133, 0.4247], ["O", 0.0024, 0.9248, 0.2729], ["Y", 0.3405, 0.8801, 0.5502], ["O", 0.362, 0.2228, 0.5788], ["O", 0.663, 0.1437, 0.2528], ["O", 0.8313, 0.9092, 0.4355], ["Y", 0.366, 0.4028, 0.8121], ["Be", 0.8299, 0.6053, 0.3602], ["O", 0.1314, 0.6499, 0.9002], ["O", 0.904, 0.7759, 0.3696], ["O", 0.8913, 0.0799, 0.7271], ["O", 0.25, 0.3824, 0.6559], ["O", 0.8423, 0.9934, 0.3141], ["Be", 0.8142, 0.8104, 0.4846], ["O", 0.8237, 0.1031, 0.5133], ["O", 0.6812, 0.6702, 0.4771], ["Y", 0.0011, 0.115, 0.4641], ["Y", 0.3972, 0.7788, 0.3285], ["O", 0.1594, 0.8909, 0.7177], ["Y", 0.4899, 0.243, 0.6552], ["Y", 0.0862, 0.8215, 0.3198], ["Y", 0.2959, 0.5048, 0.4477], ["O", 0.5893, 0.8651, 0.3859], ["Y", 0.8031, 0.4772, 0.6132], ["Be", 0.8704, 0.4397, 0.36], ["Y", 0.6815, 0.7411, 0.38], ["H", 0.6146, 0.0508, 0.2396], ["H", 0.4038, 0.0833, 0.2227], ["H", 0.5377, 0.4744, 0.2111], ["H", 0.2463, 0.2672, 0.2379], ["H", 0.1824, 0.9731, 0.8668], ["H", 0.1513, 0.406, 0.8721], ["H", 0.2197, 0.6629, 0.9079], ["H", 0.4773, 0.2359, 0.8408]]}, "definitions": "The barrier for holes is the channel's valence edge less the insulator's, and that for electrons is the insulator's conduction edge less the channel's. By our own rule, the glass's valence edge passes over one filled level for every 20 anions, which in oxides usually puts it 0.2 to 0.7 eV under the highest, and with nitrogen can put it further. Its conduction edge passes over up to as many empty levels that are spread over fewer than ten atoms.", "run_times": ["r²SCAN and HSE06 on the channel in our DFT code, 2 runs (3 to 12 atoms): 24 to 45 s each on 16 vCPUs (AMD EPYC, Intel Xeon).", "melt, quench and vibrations of the glass with PET-MAD, 6 runs (117 atoms): 1,626 to 2,444 s each on 4 vCPUs (AMD EPYC).", "r²SCAN relaxation of the glass in our DFT code, 6 runs (117 atoms): 111 to 686 s each on 16 vCPUs (AMD EPYC, Intel Xeon).", "levels of the glass in our DFT code, once with HSE06 and twice with dielectric-dependent PBE0, 6 runs (117 atoms): 167 to 436 s each on 16 vCPUs (AMD EPYC, Intel Xeon).", "melt and quench of the film with PET-MAD, 16 runs (147 atoms): 973 to 2,232 s each on 4 vCPUs (AMD EPYC, Intel Xeon).", "relaxation of the sheet on the film with PET-MAD and D3, 16 runs (183 atoms): 476 to 751 s each on 4 vCPUs (AMD EPYC).", "r²SCAN+rVV10 relaxation of the stack in our DFT code, 16 runs (183 atoms): 81 to 248 s each on 16 vCPUs (AMD EPYC, Intel Xeon)."]}